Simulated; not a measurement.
{"series": "A vacancy on O's site in β-Ga2O3, at 4i (0.4963, 0, 0.7561), at each charge, as a scatterer of heat", "what_changes": "the charge", "about": "These values are gathered from the members' own records, and the series may have further members that aren't given here. A pair of members is compared in the methods that have both. The methods disagree on it if two put it in opposite orders, each by more than any stated margin, and it's otherwise too close to tell if one is within that margin. Signs are counted likewise. A percentage is null where the mean size is within the margin. Agreement between methods doesn't show that they're right.", "quantities": [{"quantity": "the thermal resistivity that 1e20 defects per cm³ add at 300 K, in m K/kW", "methods_and_checks": ["Each value is from VASP's force constants in that method, our T-matrix for one defect, and phono3py's Boltzmann equation, with our own sum over the three lowest branches. HSE06 and PBEsol take part of their force constants from r²SCAN, so the three aren't independent. Scattering by free carriers is left out, and for dopants that give them the measured added resistivity is typically four times r²SCAN's. For other impurities r²SCAN's is typically off by a factor of 1.6, either way. Both missed our pass mark of 1.5. Defects nearly always lower the conductivity, so the tally of signs says little here."], "members": [{"member": "a charge of +2", "r²SCAN": 17.8, "HSE06": 19.1, "PBEsol": 19.4}, {"member": "a charge of 0", "r²SCAN": 6.14, "HSE06": 5.89, "PBEsol": 6.7}], "agreement": {"all methods": {"on_each_member's_sign": {"agree": 2, "disagree": 0}, "on_each_pair's_order": {"agree": 1, "disagree": 0}}, "HSE06 against r²SCAN": {"on_each_member's_sign": {"agree": 2, "disagree": 0}, "on_each_pair's_order": {"agree": 1, "disagree": 0}, "mean_difference": 0.525, "mean_absolute_difference_as_percent_of_the_mean_size": 6.5, "mean_absolute_difference_in_changes_between_members_as_percent_of_their_mean_size": 13.3}, "PBEsol against r²SCAN": {"on_each_member's_sign": {"agree": 2, "disagree": 0}, "on_each_pair's_order": {"agree": 1, "disagree": 0}, "mean_difference": 1.08, "mean_absolute_difference_as_percent_of_the_mean_size": 9.0, "mean_absolute_difference_in_changes_between_members_as_percent_of_their_mean_size": 8.9}}}, {"quantity": "the fall in the conductivity, as a mean over directions, at 300 K with 1e20 defects per cm³, in per cent", "methods_and_checks": ["Each value is from VASP's force constants in that method, our T-matrix for one defect, and phono3py's Boltzmann equation, with our own sum over the three lowest branches. HSE06 and PBEsol take part of their force constants from r²SCAN, so the three aren't independent. Scattering by free carriers is left out, and for dopants that give them the measured added resistivity is typically four times r²SCAN's. For other impurities r²SCAN's is typically off by a factor of 1.6, either way. Both missed our pass mark of 1.5. Defects nearly always lower the conductivity, so the tally of signs says little here."], "members": [{"member": "a charge of +2", "r²SCAN": 25.3, "HSE06": 23.9, "PBEsol": 25.1}, {"member": "a charge of 0", "r²SCAN": 10.5, "HSE06": 8.8, "PBEsol": 10.3}], "agreement": {"margin": 1.0, "all methods": {"on_each_member's_sign": {"agree": 2, "disagree": 0}, "on_each_pair's_order": {"agree": 1, "disagree": 0}}, "HSE06 against r²SCAN": {"on_each_member's_sign": {"agree": 2, "disagree": 0}, "on_each_pair's_order": {"agree": 1, "disagree": 0}, "mean_difference": -1.55, "mean_absolute_difference_as_percent_of_the_mean_size": 8.7, "mean_absolute_difference_in_changes_between_members_as_percent_of_their_mean_size": 2.0}, "PBEsol against r²SCAN": {"on_each_member's_sign": {"agree": 2, "disagree": 0}, "on_each_pair's_order": {"agree": 1, "disagree": 0}, "mean_difference": -0.2, "mean_absolute_difference_as_percent_of_the_mean_size": 1.1, "mean_absolute_difference_in_changes_between_members_as_percent_of_their_mean_size": 0.0}}}]}